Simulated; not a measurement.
{"material": "amorphous SiO₂/largely crystalline HfO₂ with an oxide layer of 50% Lu and 50% Y", "family": "dipole layers between amorphous silica and largely crystalline hafnia", "design": {"dopant": "Lu", "codopant": "Y", "share": 50}, "added_cations_1e14_per_cm2": {"Lu": 3.63, "Y": 3.63}, "method": "Learned potentials made this structure. NEP89 quenched the two films, and PET-MAD relaxed them, and then, with every mass set to 25 u, melted the middle of the stack at 5000 K, held it at 3200 K for 4.5 ps, cooled it to 1400 K in 9 ps and then to 100 K, and relaxed it. r²SCAN at 500 eV (PAW, Γ point, dipole correction) then relaxed it for up to 12 steps, towards 0.12 eV/Å. Atoms tagged 0 stayed where the potentials put them, and those tagged 2 moved as one body. The undoped stacks' and crystalline oxides' values were calculated beforehand in the DFT code, with the same PAW files. A threshold shift is the vacuum step of a blank, which is the same stack with a layer of HfO₂, less this stack's.", "check_against_measurements": "This method missed its check: for six elements, differences between mean shifts were 0.32 V off, where 0.25 was allowed and predicting no change gives 0.44. That supports a large change's direction, and not its size. The other quantities are unchecked. No measured shift was compared for Lu. Measured with Y alone, in other stacks: −0.14 V for 0.1 nm of its oxide, and −0.22 V for 0.7 nm (Zheng et al., IEEE Transactions on Electron Devices, 2022).", "limits": "There is no silicon channel, gate metal or fixed charge, and the layer was put at the interface by hand. The potentials have no explicit long-range electrostatics. PET-MAD's energies favour large dipoles more than r²SCAN's do, so it probably exaggerates differences between layers. The slab's free faces can set its gap. The melt's height is fixed by an assumed volume for each oxide, which the added thickness mostly repeats.", "note": "This is one small glass. Its step scatters from glass to glass by 0.6 to 1.2 V, depending on the layer, so only the mean of many is a prediction. A state's shares are as the DFT code divides it among the atoms, and another division would give other shares.", "zero_of_the_shifts": "The blank only adds HfO₂ to HfO₂, which should shift nothing, yet its vacuum step lies 0.26 ± 0.05 V from that of the stack with no layer, for an unknown cause. So the zero of these shifts is unsure by about that much, and those from the blank were mostly more negative than the measured ones.", "threshold_shift_of_all_cells_V": {"mean": -0.373, "standard_error": 0.077, "cells": 128, "mean_from_the_stack_with_no_layer": -0.108}, "r2SCAN": {"vacuum_step_hafnia_less_silica_eV": -0.29, "slab_gap_eV": 4.009, "highest_filled_state_shares": {"O": 0.93, "Si": 0.0, "Hf": 0.05, "Y": 0.02, "Lu": 0.0}, "lowest_empty_state_shares": {"O": 0.61, "Si": 0.31, "Hf": 0.02, "Y": 0.02, "Lu": 0.04}, "threshold_shift_V": -0.675, "largest_force_left_eV_per_angstrom": 0.666, "dopants": {"Lu": {"effective_coordination_number": 5.41, "oxygen_bond_angstrom": 2.219, "share_of_its_oxygens_on_Si": 0.55, "share_of_its_oxygens_on_Hf": 0.5}, "Y": {"effective_coordination_number": 5.58, "oxygen_bond_angstrom": 2.296, "share_of_its_oxygens_on_Si": 0.26, "share_of_its_oxygens_on_Hf": 0.78}}, "Si_O_Si_bridges": 43, "oxygens_on_one_Si": 10, "O_O_bonds": 0}, "HSE06_on_that_structure": {"vacuum_step_hafnia_less_silica_eV": -0.369, "slab_gap_eV": 4.941}, "structure_from_the_learned_potentials": {"cell_angstrom": [10.5, 10.5, 29.0], "elements": "O Si Si Si O O O Si O O O O O O O Si O O Si Si O O Si O O Si O O Si O Si O Si O Si O O O Si O O O O O Si Si O O O Si O O O O Si O O Si O O O O O Si O Si O Si Si Si O O O O Hf O O O Hf Hf O Hf O Hf Hf O O Hf O O O O Hf O O O O Hf Hf O O O Hf O O Hf O O O O Hf O Hf Hf O O Hf Hf Hf O O O O O O O O O Hf O O Hf Hf Hf Hf O O O O Hf O O O O Y O O O O O Y Y O O Lu Lu O O Lu Y O O Lu O", "tags": "00010101100101010011101101110001011110000001000010010101011110101100010112121211111222221212111212222222112122211212121121221211112122121122211111111111111111111111", "positions_angstrom": [[7.743, 0.365, 5.539], [9.655, 6.299, 8.158], [7.18, 1.645, 6.414], [8.381, 6.961, 11.023], [1.966, 5.513, 5.741], [2.752, 3.904, 9.708], [10.245, 7.582, 7.372], [1.961, 9.083, 10.238], [0.748, 10.085, 10.602], [6.762, 8.245, 5.344], [7.498, 1.3, 7.992], [9.903, 1.797, 10.553], [8.402, 5.485, 7.507], [5.503, 0.555, 11.776], [0.429, 5.288, 8.079], [9.335, 2.362, 11.955], [3.124, 0.401, 6.765], [3.268, 7.054, 7.503], [2.986, 7.758, 11.987], [2.538, 3.463, 11.251], [6.79, 7.044, 10.706], [9.973, 4.476, 5.787], [5.439, 6.257, 11.108], [4.487, 7.203, 12.025], [5.882, 6.712, 7.332], [9.084, 4.889, 13.248], [8.969, 8.342, 11.636], [7.367, 10.292, 10.103], [1.796, 0.036, 7.635], [5.55, 1.588, 6.214], [4.544, 6.226, 8.09], [1.991, 7.51, 10.668], [3.195, 3.532, 8.182], [9.222, 6.668, 9.668], [4.868, 3.902, 13.098], [5.527, 2.717, 14.028], [7.708, 2.051, 11.781], [1.057, 1.199, 8.53], [6.973, 10.341, 8.541], [4.412, 6.795, 5.205], [4.245, 4.676, 7.707], [9.366, 8.758, 5.353], [4.045, 2.17, 8.29], [5.605, 4.856, 11.94], [7.913, 9.271, 5.933], [8.308, 4.665, 6.11], [7.144, 5.593, 5.306], [2.264, 9.379, 8.681], [3.882, 2.954, 12.12], [2.872, 6.86, 5.925], [5.365, 10.351, 8.183], [4.655, 6.212, 9.69], [7.734, 9.245, 7.582], [3.078, 9.41, 11.486], [6.051, 6.814, 5.72], [1.957, 1.884, 11.051], [7.751, 3.126, 6.084], [7.041, 0.542, 11.519], [4.24, 9.788, 14.404], [1.78, 0.666, 13.754], [9.013, 1.356, 16.041], [1.903, 3.441, 7.17], [10.116, 5.79, 14.13], [0.908, 4.65, 6.647], [1.907, 4.554, 12.189], [8.717, 8.989, 13.101], [0.64, 10.018, 6.664], [0.274, 8.526, 6.173], [4.538, 0.976, 7.332], [0.798, 1.15, 10.144], [1.712, 7.989, 5.535], [9.687, 1.673, 13.386], [0.559, 5.701, 18.008], [2.15, 5.769, 21.974], [1.899, 0.315, 18.327], [10.123, 2.274, 21.767], [8.61, 7.593, 19.332], [2.151, 9.27, 21.977], [5.193, 2.315, 19.546], [4.793, 5.55, 19.718], [6.107, 3.997, 20.195], [9.863, 5.69, 19.619], [0.734, 7.536, 20.053], [3.616, 9.268, 23.374], [6.281, 0.525, 22.272], [7.396, 2.276, 21.975], [4.868, 5.774, 21.79], [6.281, 7.523, 22.273], [0.876, 4.176, 20.091], [4.911, 0.522, 23.747], [8.298, 6.364, 16.914], [7.727, 4.025, 23.791], [9.883, 9.168, 19.68], [3.671, 3.716, 19.528], [7.902, 8.984, 16.471], [7.393, 9.275, 21.977], [1.265, 2.332, 18.127], [3.616, 2.268, 23.374], [8.873, 2.274, 23.355], [10.166, 7.524, 23.722], [7.725, 0.526, 23.79], [10.122, 5.773, 21.767], [3.615, 5.768, 23.372], [4.868, 9.274, 21.791], [3.869, 3.483, 16.927], [6.127, 9.007, 15.037], [2.468, 7.518, 23.791], [2.667, 5.768, 16.538], [2.468, 4.019, 23.79], [4.912, 7.52, 23.747], [1.037, 0.519, 22.255], [6.141, 9.436, 18.089], [1.751, 7.389, 17.985], [1.036, 4.018, 22.252], [5.902, 0.528, 20.232], [2.468, 0.518, 23.795], [7.651, 0.379, 17.324], [8.873, 5.772, 23.355], [2.219, 4.211, 18.17], [3.848, 0.922, 18.556], [10.167, 4.02, 23.723], [8.799, 4.138, 19.347], [10.164, 0.523, 23.723], [4.912, 4.022, 23.748], [5.697, 7.538, 19.993], [4.869, 2.275, 21.791], [6.397, 0.5, 15.548], [8.83, 0.341, 18.964], [4.852, 9.389, 19.567], [7.614, 8.112, 13.962], [2.151, 2.267, 21.976], [7.021, 7.413, 17.867], [1.036, 7.52, 22.252], [8.872, 9.273, 23.355], [0.505, 1.578, 15.053], [7.395, 5.774, 21.975], [2.29, 7.518, 13.391], [0.534, 9.204, 18.076], [7.726, 7.523, 23.789], [6.281, 4.024, 22.273], [10.122, 9.273, 21.767], [3.086, 8.955, 18.633], [0.836, 0.396, 20.101], [3.029, 6.107, 19.009], [9.486, 7.455, 15.576], [5.542, 7.496, 16.083], [1.14, 7.804, 16.047], [8.378, 5.893, 12.2], [1.193, 3.32, 15.136], [6.258, 1.884, 17.812], [4.518, 1.557, 16.384], [1.802, 5.27, 14.312], [1.86, 0.401, 16.291], [7.793, 10.334, 12.82], [7.647, 1.989, 14.351], [4.672, 5.414, 16.179], [8.096, 4.021, 14.159], [4.108, 4.895, 14.13], [1.988, 9.227, 14.718], [9.999, 2.398, 19.535], [10.025, 9.139, 14.021], [5.791, 5.753, 18.018], [3.668, 0.719, 12.692], [9.761, 3.886, 12.119]]}, "structure_after_r2SCAN": {"cell_angstrom": [10.5, 10.5, 29.0], "elements": "O Si Si Si O O O Si O O O O O O O Si O O Si Si O O Si O O Si O O Si O Si O Si O Si O O O Si O O O O O Si Si O O O Si O O O O Si O O Si O O O O O Si O Si O Si Si Si O O O O Hf O O O Hf Hf O Hf O Hf Hf O O Hf O O O O Hf O O O O Hf Hf O O O Hf O O Hf O O O O Hf O Hf Hf O O Hf Hf Hf O O O O O O O O O Hf O O Hf Hf Hf Hf O O O O Hf O O O O Y O O O O O Y Y O O Lu Lu O O Lu Y O O Lu O", "tags": "00010101100101010011101101110001011110000001000010010101011110101100010112121211111222221212111212222222112122211212121121221211112122121122211111111111111111111111", "positions_angstrom": [[7.743, 0.365, 5.539], [9.655, 6.299, 8.158], [7.18, 1.645, 6.414], [8.356, 7.019, 10.96], [1.966, 5.513, 5.741], [2.678, 3.916, 9.665], [10.245, 7.582, 7.372], [1.907, 9.049, 10.2], [0.669, 10.025, 10.553], [6.762, 8.245, 5.344], [7.498, 1.3, 7.992], [9.94, 1.826, 10.592], [8.402, 5.485, 7.507], [5.514, 0.576, 11.834], [0.429, 5.288, 8.079], [9.298, 2.436, 11.947], [3.124, 0.401, 6.765], [3.268, 7.054, 7.503], [3.041, 7.741, 11.864], [2.47, 3.399, 11.18], [6.802, 7.141, 10.509], [9.973, 4.476, 5.787], [5.488, 6.352, 11.01], [4.586, 7.329, 11.958], [5.882, 6.712, 7.332], [8.92, 4.956, 13.161], [8.973, 8.367, 11.593], [7.343, 10.3, 10.094], [1.796, 0.036, 7.635], [5.55, 1.588, 6.214], [4.544, 6.226, 8.09], [2.054, 7.471, 10.545], [3.195, 3.532, 8.182], [9.264, 6.671, 9.667], [4.812, 4.006, 12.858], [5.496, 2.991, 13.923], [7.675, 2.103, 11.711], [1.057, 1.199, 8.53], [6.973, 10.341, 8.541], [4.412, 6.795, 5.205], [4.245, 4.676, 7.707], [9.366, 8.758, 5.353], [4.045, 2.17, 8.29], [5.631, 4.912, 11.741], [7.913, 9.271, 5.933], [8.308, 4.665, 6.11], [7.144, 5.593, 5.306], [2.264, 9.379, 8.681], [3.899, 2.976, 11.918], [2.872, 6.86, 5.925], [5.365, 10.351, 8.183], [4.594, 6.291, 9.671], [7.734, 9.245, 7.582], [3.01, 9.415, 11.436], [6.051, 6.814, 5.72], [2.022, 1.771, 10.96], [7.751, 3.126, 6.084], [7.04, 0.58, 11.497], [4.016, 9.653, 14.224], [1.753, 0.912, 13.706], [8.796, 1.32, 15.951], [1.903, 3.441, 7.17], [9.961, 5.852, 14.022], [0.908, 4.65, 6.647], [1.69, 4.339, 12.151], [8.634, 9.006, 13.048], [0.64, 10.018, 6.664], [0.274, 8.526, 6.173], [4.538, 0.976, 7.332], [0.774, 1.103, 10.133], [1.712, 7.989, 5.535], [9.647, 1.839, 13.416], [0.233, 5.505, 17.414], [1.732, 5.533, 21.455], [1.502, 0.002, 17.981], [9.705, 2.038, 21.248], [8.125, 7.41, 19.1], [1.733, 9.034, 21.458], [4.804, 2.089, 19.111], [4.374, 5.285, 19.224], [5.695, 3.757, 19.717], [9.417, 5.462, 18.986], [0.318, 7.299, 19.53], [3.199, 9.032, 22.855], [5.863, 0.289, 21.753], [6.978, 2.041, 21.456], [4.45, 5.538, 21.271], [5.863, 7.287, 21.754], [0.448, 3.924, 19.488], [4.494, 0.286, 23.228], [8.191, 6.155, 16.913], [7.309, 3.789, 23.272], [9.41, 8.923, 19.224], [3.31, 3.488, 18.85], [7.634, 8.782, 16.369], [6.976, 9.039, 21.458], [0.767, 1.993, 17.472], [3.198, 2.032, 22.855], [8.455, 2.038, 22.836], [9.748, 7.288, 23.203], [7.307, 0.29, 23.271], [9.704, 5.537, 21.248], [3.197, 5.532, 22.853], [4.45, 9.038, 21.272], [3.514, 3.02, 16.324], [5.865, 8.812, 14.924], [2.05, 7.282, 23.272], [2.614, 5.481, 16.238], [2.051, 3.783, 23.271], [4.494, 7.284, 23.228], [0.619, 0.283, 21.736], [5.425, 9.282, 17.266], [1.471, 7.131, 17.672], [0.618, 3.782, 21.733], [5.596, 0.256, 19.704], [2.05, 0.282, 23.276], [7.359, 0.272, 16.968], [8.455, 5.536, 22.836], [1.812, 3.933, 17.47], [3.429, 0.647, 18.3], [9.749, 3.784, 23.204], [8.357, 3.895, 18.849], [9.746, 0.287, 23.204], [4.494, 3.786, 23.23], [5.328, 7.354, 19.382], [4.451, 2.039, 21.272], [6.246, 0.379, 15.15], [8.378, 0.119, 18.669], [4.469, 9.219, 19.04], [7.472, 8.171, 13.826], [1.733, 2.031, 21.458], [6.641, 7.124, 17.534], [0.618, 7.284, 21.734], [8.454, 9.037, 22.836], [0.44, 1.676, 15.139], [6.977, 5.538, 21.456], [2.243, 7.431, 13.183], [0.053, 8.934, 17.552], [7.308, 7.287, 23.27], [5.863, 3.788, 21.754], [9.704, 9.037, 21.248], [2.643, 8.736, 18.324], [0.387, 0.184, 19.63], [2.598, 5.876, 18.695], [9.375, 7.372, 15.586], [5.503, 7.078, 15.685], [1.11, 7.559, 15.664], [8.199, 5.982, 12.142], [1.022, 3.475, 15.394], [5.914, 1.67, 17.445], [4.17, 1.03, 16.103], [1.643, 5.346, 14.185], [1.764, 0.106, 16.002], [7.908, 10.428, 12.716], [7.508, 2.036, 14.243], [4.569, 4.882, 15.768], [7.956, 4.091, 14.081], [3.915, 5.013, 13.733], [1.649, 9.16, 14.371], [9.57, 2.184, 19.018], [9.944, 9.12, 13.983], [5.517, 5.406, 17.614], [3.574, 0.763, 12.571], [9.584, 3.993, 12.001]]}, "run_times": ["melt and quench of 2 cells with the learned potential PET-MAD, 64 runs (164 atoms): 2,047 to 5,212 s each on 4 vCPUs (AMD EPYC, Intel Xeon).", "r²SCAN relaxation, 128 runs (164 atoms): 135 to 1,045 s each on 16 vCPUs (AMD EPYC, Intel Xeon).", "HSE06 single point, 4 runs (164 atoms): 810 to 1,024 s each on 16 vCPUs (Intel Xeon)."]}